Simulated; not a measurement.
{"material": "amorphous SiO₂/largely crystalline HfO₂ with an oxide layer of 50% B and 50% P", "family": "dipole layers between amorphous silica and largely crystalline hafnia", "design": {"dopant": "P", "codopant": "B", "share": 50}, "added_cations_1e14_per_cm2": {"B": 3.63, "P": 3.63}, "method": "Learned potentials made this structure. NEP89 quenched the two films, and PET-MAD relaxed them, and then, with every mass set to 25 u, melted the middle of the stack at 5000 K, held it at 3200 K for 4.5 ps, cooled it to 1400 K in 9 ps and then to 100 K, and relaxed it. r²SCAN at 500 eV (PAW, Γ point, dipole correction) then relaxed it for up to 12 steps, towards 0.12 eV/Å. Atoms tagged 0 stayed where the potentials put them, and those tagged 2 moved as one body. The undoped stacks' and crystalline oxides' values were calculated beforehand in the DFT code, with the same PAW files. A threshold shift is the vacuum step of a blank, which is the same stack with a layer of HfO₂, less this stack's. In trials with P alone, no chain of bonds joined the silica to the hafnia in 3 of 16 cells. The shift of such a cell is that of two separate faces with the oxide between them, and not of a bonded gate stack.", "check_against_measurements": "This method missed its check: for six elements, differences between mean shifts were 0.32 V off, where 0.25 was allowed and predicting no change gives 0.44. That supports a large change's direction, and not its size. The other quantities are unchecked. No measured shift was compared for B. No measured shift was compared for P.", "limits": "There is no silicon channel, gate metal or fixed charge, and the layer was put at the interface by hand. The potentials have no explicit long-range electrostatics. PET-MAD's energies favour large dipoles more than r²SCAN's do, so it probably exaggerates differences between layers. The slab's free faces can set its gap. The melt's height is fixed by an assumed volume for each oxide, which the added thickness mostly repeats.", "note": "This is one small glass. Its step scatters from glass to glass by 0.6 to 1.2 V, depending on the layer, so only the mean of many is a prediction. A state's shares are as the DFT code divides it among the atoms, and another division would give other shares.", "zero_of_the_shifts": "The blank only adds HfO₂ to HfO₂, which should shift nothing, yet its vacuum step lies 0.26 ± 0.05 V from that of the stack with no layer, for an unknown cause. So the zero of these shifts is unsure by about that much, and those from the blank were mostly more negative than the measured ones.", "threshold_shift_of_all_cells_V": {"mean": -0.343, "standard_error": 0.113, "cells": 126, "mean_from_the_stack_with_no_layer": -0.078}, "r2SCAN": {"vacuum_step_hafnia_less_silica_eV": -0.876, "slab_gap_eV": 4.012, "highest_filled_state_shares": {"O": 0.94, "Si": 0.0, "Hf": 0.01, "P": 0.04, "B": 0.0}, "lowest_empty_state_shares": {"O": 0.39, "Si": 0.0, "Hf": 0.61, "P": 0.0, "B": 0.0}, "threshold_shift_V": -0.713, "largest_force_left_eV_per_angstrom": 0.084, "dopants": {"B": {"effective_coordination_number": 2.94, "oxygen_bond_angstrom": 1.366, "share_of_its_oxygens_on_Si": 0.25, "share_of_its_oxygens_on_Hf": 0.58}, "P": {"effective_coordination_number": 3.85, "oxygen_bond_angstrom": 1.533, "share_of_its_oxygens_on_Si": 0.33, "share_of_its_oxygens_on_Hf": 0.33}}, "Si_O_Si_bridges": 44, "oxygens_on_one_Si": 8, "O_O_bonds": 0}, "structure_from_the_learned_potentials": {"cell_angstrom": [10.5, 10.5, 30.0], "elements": "O Si O O Si O O O O O O O Si Si O O Si Si O O Si O O O O O O Si Si O Si Si O Si Si Si O Si O O O Si Si O O O O O Si Si O O Si Si O O O O O O Si O O O O Si O O O O Si O O O O Hf O O Hf O O O O O O O Hf O O O O O O Hf O O O O Hf O O O Hf Hf O O Hf Hf O O O O O O O O Hf O Hf O Hf Hf O Hf O Hf O Hf O Hf Hf O Hf O O Hf O Hf Hf O O Hf O Hf O O P O O B O P O B O O O O O B P O O O O O P B", "tags": "111010100010011100000100100111111011000101011111000100100001010010110010122222112211112221212122112212111122211111121222122221212111212122211211111111111111111111111111", "positions_angstrom": [[2.25, 5.592, 10.442], [3.065, 8.023, 13.889], [10.262, 1.772, 10.911], [10.174, 3.996, 5.444], [6.173, 1.757, 11.941], [6.128, 1.006, 5.922], [5.728, 1.661, 10.387], [4.032, 7.667, 8.546], [0.287, 7.834, 7.76], [8.171, 8.088, 8.11], [5.561, 0.38, 12.591], [9.475, 1.37, 5.836], [5.433, 10.312, 6.817], [2.915, 4.253, 9.702], [9.762, 8.367, 10.049], [9.5, 10.088, 11.821], [9.619, 8.668, 8.51], [2.504, 10.096, 7.078], [2.319, 4.42, 5.823], [2.261, 8.677, 6.276], [0.765, 8.012, 6.216], [6.933, 6.913, 10.217], [1.303, 0.606, 6.705], [10.314, 9.224, 5.605], [7.227, 5.909, 12.754], [5.412, 8.695, 6.499], [7.575, 3.194, 5.746], [8.696, 6.321, 13.223], [4.877, 9.489, 12.084], [4.065, 3.681, 10.671], [6.265, 6.653, 11.677], [8.894, 0.95, 11.138], [10.051, 4.228, 10.087], [4.936, 7.294, 7.242], [2.042, 6.886, 11.437], [0.545, 3.142, 10.732], [6.409, 2.52, 8.049], [6.594, 1.3, 9.11], [6.242, 6.45, 7.689], [1.8, 3.063, 9.731], [8.523, 5.543, 8.668], [9.868, 8.511, 11.635], [10.264, 0.127, 6.489], [8.077, 0.894, 9.714], [1.118, 3.705, 12.161], [2.859, 6.79, 12.848], [5.752, 8.105, 12.227], [4.529, 9.603, 10.491], [9.132, 2.937, 6.153], [0.816, 5.0, 6.077], [6.099, 10.469, 8.299], [2.504, 8.124, 10.561], [6.217, 2.586, 6.423], [9.75, 4.507, 8.542], [8.891, 6.416, 14.835], [9.269, 3.171, 7.757], [0.504, 5.069, 7.675], [4.152, 6.164, 6.365], [0.719, 6.55, 5.512], [3.571, 9.31, 13.044], [3.755, 4.588, 6.596], [0.631, 7.531, 11.969], [2.544, 9.824, 8.67], [3.454, 4.271, 8.159], [8.792, 7.799, 12.592], [7.463, 6.754, 8.681], [5.648, 3.251, 12.366], [7.794, 1.644, 12.124], [3.888, 0.28, 6.676], [4.923, 3.544, 6.097], [3.468, 8.828, 9.536], [9.679, 10.195, 7.952], [0.616, 9.549, 19.388], [2.76, 2.406, 22.536], [0.034, 2.398, 22.73], [4.164, 7.648, 23.026], [2.792, 0.649, 24.487], [8.044, 0.65, 24.487], [7.415, 3.074, 16.648], [9.493, 2.271, 15.903], [0.028, 5.894, 22.735], [8.038, 4.149, 24.501], [1.316, 7.358, 20.028], [3.653, 9.344, 19.04], [6.758, 0.938, 20.212], [8.304, 2.242, 18.271], [9.411, 4.145, 23.026], [2.788, 4.146, 24.496], [0.353, 0.643, 24.545], [1.565, 4.015, 20.075], [2.752, 5.892, 22.538], [9.241, 4.09, 20.941], [8.001, 5.892, 22.54], [8.138, 5.714, 20.319], [8.011, 2.408, 22.54], [0.035, 9.393, 22.727], [6.143, 9.054, 19.75], [9.23, 0.681, 20.908], [1.502, 2.397, 24.118], [8.041, 7.646, 24.491], [3.786, 7.585, 20.932], [5.6, 7.652, 24.556], [4.879, 7.599, 19.189], [9.375, 0.603, 17.074], [0.038, 9.878, 15.949], [6.86, 3.904, 20.114], [4.164, 4.149, 23.025], [6.753, 2.4, 24.123], [5.281, 9.397, 22.734], [8.786, 9.608, 18.494], [0.252, 1.212, 18.373], [5.459, 0.254, 17.334], [5.708, 3.712, 17.298], [3.91, 0.584, 20.976], [6.333, 6.212, 19.412], [0.35, 7.646, 24.55], [5.179, 4.286, 19.106], [5.604, 0.649, 24.548], [9.416, 7.644, 23.023], [5.597, 4.149, 24.554], [7.968, 9.647, 20.354], [4.17, 0.651, 23.022], [2.789, 7.646, 24.493], [6.748, 5.898, 24.126], [5.285, 2.401, 22.733], [8.233, 2.406, 20.295], [5.277, 5.9, 22.739], [2.344, 9.211, 20.475], [2.758, 9.396, 22.537], [2.43, 5.734, 20.43], [10.085, 7.805, 18.635], [9.78, 5.222, 12.743], [1.501, 9.393, 24.118], [9.488, 5.963, 18.964], [8.01, 9.396, 22.538], [2.745, 2.485, 20.47], [0.347, 4.144, 24.552], [9.421, 0.645, 23.02], [6.751, 9.398, 24.12], [1.527, 0.83, 20.361], [8.858, 7.768, 20.691], [1.497, 5.893, 24.122], [4.009, 4.19, 20.94], [5.046, 0.419, 19.278], [0.915, 7.891, 17.102], [2.525, 9.855, 16.57], [8.06, 6.45, 16.139], [1.723, 8.314, 14.758], [1.064, 4.73, 14.513], [0.685, 0.428, 19.35], [5.109, 5.526, 11.56], [0.294, 4.188, 13.408], [8.542, 7.531, 17.038], [6.334, 10.485, 16.383], [7.759, 3.202, 14.666], [9.922, 2.915, 13.659], [3.749, 5.812, 18.894], [7.993, 5.072, 16.728], [7.424, 0.759, 16.157], [9.032, 2.769, 14.714], [5.504, 7.946, 15.802], [5.01, 7.786, 17.189], [4.217, 2.365, 19.093], [4.387, 7.604, 14.814], [6.599, 6.842, 15.538], [6.16, 9.315, 15.531], [1.365, 9.054, 16.161], [4.964, 4.157, 11.562]]}, "structure_after_r2SCAN": {"cell_angstrom": [10.5, 10.5, 30.0], "elements": "O Si O O Si O O O O O O O Si Si O O Si Si O O Si O O O O O O Si Si O Si Si O Si Si Si O Si O O O Si Si O O O O O Si Si O O Si Si O O O O O O Si O O O O Si O O O O Si O O O O Hf O O Hf O O O O O O O Hf O O O O O O Hf O O O O Hf O O O Hf Hf O O Hf Hf O O O O O O O O Hf O Hf O Hf Hf O Hf O Hf O Hf O Hf Hf O Hf O O Hf O Hf Hf O O Hf O Hf O O P O O B O P O B O O O O O B P O O O O O P B", "tags": "111010100010011100000100100111111011000101011111000100100001010010110010122222112211112221212122112212111122211111121222122221212111212122211211111111111111111111111111", "positions_angstrom": [[2.202, 5.532, 10.434], [3.001, 7.886, 13.933], [10.222, 1.739, 10.933], [10.174, 3.996, 5.444], [6.122, 1.695, 11.954], [6.128, 1.006, 5.922], [5.712, 1.614, 10.389], [4.032, 7.667, 8.546], [0.287, 7.834, 7.76], [8.171, 8.088, 8.11], [5.49, 0.329, 12.609], [9.475, 1.37, 5.836], [5.433, 10.312, 6.817], [2.888, 4.208, 9.695], [9.741, 8.342, 10.05], [9.451, 10.034, 11.825], [9.619, 8.668, 8.51], [2.504, 10.096, 7.078], [2.319, 4.42, 5.823], [2.261, 8.677, 6.276], [0.765, 8.012, 6.216], [6.925, 6.914, 10.217], [1.303, 0.606, 6.705], [10.314, 9.224, 5.605], [7.199, 5.855, 12.728], [5.412, 8.695, 6.499], [7.575, 3.194, 5.746], [8.656, 6.241, 13.25], [4.816, 9.419, 12.134], [4.03, 3.624, 10.663], [6.237, 6.611, 11.662], [8.861, 0.908, 11.152], [10.044, 4.205, 10.086], [4.936, 7.294, 7.242], [2.003, 6.831, 11.421], [0.516, 3.103, 10.743], [6.409, 2.52, 8.049], [6.594, 1.3, 9.11], [6.242, 6.45, 7.689], [1.769, 3.019, 9.734], [8.523, 5.543, 8.668], [9.832, 8.456, 11.643], [10.264, 0.127, 6.489], [8.072, 0.89, 9.71], [1.052, 3.623, 12.2], [2.822, 6.704, 12.828], [5.712, 8.043, 12.248], [4.464, 9.55, 10.546], [9.132, 2.937, 6.153], [0.816, 5.0, 6.077], [6.099, 10.469, 8.299], [2.448, 8.062, 10.524], [6.217, 2.586, 6.423], [9.75, 4.507, 8.542], [8.795, 6.283, 14.868], [9.269, 3.171, 7.757], [0.504, 5.069, 7.675], [4.152, 6.164, 6.365], [0.719, 6.55, 5.512], [3.533, 9.197, 13.125], [3.755, 4.588, 6.596], [0.6, 7.478, 11.959], [2.544, 9.824, 8.67], [3.454, 4.271, 8.159], [8.794, 7.728, 12.637], [7.463, 6.754, 8.681], [5.614, 3.203, 12.357], [7.742, 1.568, 12.135], [3.888, 0.28, 6.676], [4.923, 3.544, 6.097], [3.433, 8.801, 9.545], [9.679, 10.195, 7.952], [0.507, 9.24, 19.503], [2.613, 2.102, 22.666], [-0.113, 2.093, 22.86], [4.017, 7.343, 23.156], [2.645, 0.344, 24.617], [7.897, 0.345, 24.617], [7.362, 2.828, 16.75], [9.451, 1.977, 15.958], [-0.119, 5.59, 22.865], [7.891, 3.844, 24.631], [1.199, 7.042, 20.121], [3.531, 9.037, 19.156], [6.661, 0.642, 20.298], [8.252, 1.988, 18.371], [9.264, 3.84, 23.156], [2.641, 3.842, 24.626], [0.206, 0.338, 24.675], [1.446, 3.709, 20.24], [2.604, 5.587, 22.669], [9.114, 3.797, 21.064], [7.854, 5.588, 22.67], [8.012, 5.424, 20.445], [7.864, 2.104, 22.67], [-0.112, 9.088, 22.857], [6.023, 8.749, 19.878], [9.111, 0.384, 21.03], [1.355, 2.092, 24.248], [7.894, 7.341, 24.621], [3.664, 7.279, 21.048], [5.452, 7.348, 24.686], [4.76, 7.293, 19.296], [9.285, 0.337, 17.182], [-0.053, 9.614, 16.048], [6.743, 3.6, 20.244], [4.017, 3.844, 23.155], [6.606, 2.096, 24.253], [5.133, 9.092, 22.864], [8.682, 9.332, 18.604], [0.166, 0.909, 18.483], [5.361, -0.011, 17.472], [5.666, 3.408, 17.445], [3.793, 0.271, 21.101], [6.207, 5.909, 19.546], [0.202, 7.341, 24.681], [5.072, 3.98, 19.231], [5.457, 0.344, 24.678], [9.269, 7.339, 23.153], [5.45, 3.844, 24.684], [7.855, 9.345, 20.468], [4.023, 0.346, 23.152], [2.642, 7.341, 24.623], [6.601, 5.593, 24.256], [5.138, 2.097, 22.863], [8.128, 2.114, 20.408], [5.13, 5.596, 22.87], [2.234, 8.91, 20.597], [2.611, 9.091, 22.668], [2.32, 5.429, 20.55], [9.98, 7.512, 18.725], [9.723, 5.117, 12.792], [1.354, 9.088, 24.248], [9.323, 5.691, 19.053], [7.863, 9.091, 22.668], [2.63, 2.183, 20.595], [0.2, 3.84, 24.682], [9.274, 0.34, 23.15], [6.604, 9.093, 24.25], [1.422, 0.519, 20.478], [8.739, 7.47, 20.819], [1.35, 5.588, 24.252], [3.892, 3.886, 21.065], [4.936, 0.112, 19.411], [0.793, 7.597, 17.154], [2.428, 9.55, 16.685], [7.959, 6.242, 16.172], [1.643, 8.111, 14.8], [1.027, 4.641, 14.549], [0.586, 0.118, 19.461], [5.098, 5.474, 11.507], [0.24, 4.087, 13.464], [8.422, 7.296, 17.11], [6.232, 10.242, 16.514], [7.699, 2.908, 14.747], [9.889, 2.812, 13.757], [3.642, 5.507, 19.016], [7.902, 4.842, 16.705], [7.322, 0.517, 16.286], [8.993, 2.541, 14.797], [5.401, 7.712, 15.893], [4.926, 7.499, 17.281], [4.108, 2.061, 19.228], [4.289, 7.42, 14.881], [6.493, 6.621, 15.58], [6.054, 9.086, 15.648], [1.264, 8.775, 16.245], [4.941, 4.104, 11.543]]}, "run_times": ["melt and quench of 2 cells with the learned potential PET-MAD, 64 runs (168 atoms): 2,124 to 6,098 s each on 4 vCPUs (AMD EPYC, Intel Xeon).", "r²SCAN relaxation, 128 runs (168 atoms): 118 to 1,279 s each on 16 vCPUs (AMD EPYC, Intel Xeon).", "HSE06 single point, 4 runs (168 atoms): 417 to 1,063 s each on 16 vCPUs (AMD EPYC, Intel Xeon)."]}